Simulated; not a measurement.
{"formula": "MgAuZn4", "space_group": "F-43m", "property": "Mössbauer parameters", "of": {"nucleus": "197Au"}, "method": {"name": "r²SCAN", "program": "dft", "known_error": "In our tests on ten salts, and no alloy, its splittings missed the measured ones by 0.4 mm/s on average, and by as much where they were small."}, "notes": ["The parameters are for atoms at rest. They are calculated with harder PAW data than usual. Velocities are for the γ ray of 77.3 keV.", "The values leave out spin–orbit coupling."], "structure": {"cell": {"a": 7.145}, "sites": [["Mg", "4a", 0, 0, 0], ["Au", "4c", 0.25, 0.25, 0.25], ["Zn", "16e", 0.6249, 0.6249, 0.6249]], "relaxed_in": "r²SCAN", "starting_structure": "a calculated one from the Alexandria database"}, "values": {"sites": {"Au": {"isomer_shift_mm_per_s": null, "quadrupole_splitting_mm_per_s": 0}}}, "ground_state": {"method": "r²SCAN", "program": "dft", "energy_above_hull_meV_per_atom": 49, "magnetic_order": "none"}, "notes_on_the_results": {"notes": ["At Au the isomer shift comes out as +0.44 mm/s.", "By Löwdin's projections, Au's d orbitals hold 9.78 electrons. These counts move charge from anions to cations, so they compare only between sites with like neighbours, and to about 0.03 electron.", "The isomer shift is against a source in Pt, from the density at the nucleus by a straight line that is fitted to the measured shifts of 12 sites. It misses those by nearly a fifth of their range, so the shift isn't given as a value."]}, "run_times": {"this_property": ["r²SCAN single point with electric field gradients, 2 runs (6 atoms, 800 eV cutoff): 32 s (13×13×13 k-mesh) and 51 s (16×16×16 k-mesh) on 4 vCPUs (AMD EPYC).", "r²SCAN single point (6 atoms, 1,024 k-points): 9 s on 4 vCPUs (AMD EPYC).", "Together these used 6.1 vCPU-minutes."]}}